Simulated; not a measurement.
{"formula": "Cs3TlMn2Br9", "space_group": "P-3m1", "property": "electric field gradients and quadrupole couplings", "method": {"name": "r²SCAN+U+rVV10 (U = 1.7 eV on Mn)", "program": "dft", "known_error": "In our tests on 74 crystals, none a known magnet or with a U, 83 quadrupole couplings lay typically 10% from the measured ones, but small ones can be far off, and in four salts with nearly degenerate d orbitals Fe's Mössbauer splittings were mostly 1.6 to 3 times too large."}, "notes": ["The gradients are for atoms at rest. Vzz is the tensor's principal value of largest size. A coupling is the size of eQVzz/h, for the isotope's tabulated quadrupole moment Q (Stone, IAEA, INDC(NDS)-0833, 2021). A site's number counts its element's sites in the structure's order.", "Spin–orbit coupling is left out, which can move the gradients at and beside Tl. In our tests it moved some heavy elements' by next to nothing, and Bi's in Bi₂Se₃ by over half.", "We haven't compared a gradient at Tl with measurement, so the known error doesn't cover it.", "The gradients are those of the magnetic state, whose order, uneven filling of the orbitals or slight distortion can give a site a gradient or an asymmetry that the structure's symmetry forbids. Where it makes a site's atoms differ, the largest is given. An NQR line leaves out the hyperfine field of that order, which would split it.", "The remaining notes are on the crystal's structure and ground state.", "r²SCAN+U+rVV10 can choose the wrong magnetic order, or give one to a crystal that really has none."], "caution": "Some of these results are doubtful; see the notes after them.", "structure": {"cell": {"a": 7.76, "c": 9.546}, "sites": [["Cs", "1a", 0, 0, 0], ["Cs", "2d", "1/3", "2/3", 0.3338], ["Tl", "1b", 0, 0, 0.5], ["Mn", "2d", "1/3", "2/3", 0.8434], ["Br", "3e", 0.5, 0, 0], ["Br", "6i", 0.1752, 0.8248, 0.6802]], "relaxed_in": "r²SCAN+U+rVV10 (U = 1.7 eV on Mn)", "starting_structure": "a calculated one from the Alexandria database"}, "values": {"sites": {"Cs1": {"Vzz_1e21_V_per_m2": 0.18, "asymmetry": 0.0, "isotope": "133Cs", "quadrupole_coupling_size_MHz": 0.015, "highest_NQR_line_MHz": 0.003}, "Cs2": {"Vzz_1e21_V_per_m2": 0.08, "asymmetry": 0.0, "isotope": "133Cs", "quadrupole_coupling_size_MHz": 0.0069, "highest_NQR_line_MHz": 0.0015}, "Tl": {"Vzz_1e21_V_per_m2": -1.6, "asymmetry": 0.0}, "Mn": {"Vzz_1e21_V_per_m2": null}, "Br1": {"Vzz_1e21_V_per_m2": 23.2, "asymmetry": 0.01, "Vzz_axis": "towards a neighbouring Mn", "isotope": "79Br", "quadrupole_coupling_size_MHz": 173, "highest_NQR_line_MHz": 86.7}, "Br2": {"Vzz_1e21_V_per_m2": 27.0, "asymmetry": 0.01, "Vzz_axis": "along its bonds to Mn and Tl", "isotope": "79Br", "quadrupole_coupling_size_MHz": 202, "highest_NQR_line_MHz": 101}}}, "ground_state": {"method": "r²SCAN+U+rVV10", "program": "dft", "energy_above_hull_meV_per_atom": 36, "magnetic_order": "antiferromagnetic"}, "notes_on_the_results": {"notes": ["In 10²¹ V/m², Vzz comes out as +0.07 (asymmetry 0.00) at Mn. That isn't given as a value, since it changes much with the k-points.", "By Löwdin's projections, Br1's p orbital along the axis of Vzz holds 1.77 electrons, and the two across it 1.89 each on average; Br2's p orbital along the axis of Vzz holds 1.67 electrons, and the two across it 1.88 each on average. These counts move charge from anions to cations, so they compare only between sites with like neighbours, and to about 0.03 electron. In our tests such counts followed large changes of a gradient, but not always those of about 10%.", "At Cs1, Cs2 and Tl, a coarser mesh of k-points may change the gradient by up to a quarter, or by 0.04 × 10²¹ V/m² where it is small.", "The remaining notes are on the crystal's structure and ground state.", "The electrons with a U may settle in several states, and this is the lowest that a search found in this cell.", "The ground state's Fermi level lies about 1.0 eV below a gap of about 2.4 eV, with 2 holes between them for every 30 atoms.", "The crystal comes out as a metal with its U, which suits insulators: a U favours moments, and an order of charges or orbitals that would open a gap can be missed."]}, "run_times": {"this_property": ["r²SCAN+U+rVV10 single point with electric field gradients, 2 runs (30 atoms, spin-polarised): 40 s (81 k-points) and 77 s (144 k-points) on 16 vCPUs.", "r²SCAN+U+rVV10 single point (30 atoms, 144 k-points, spin-polarised): 2.1 min on 16 vCPUs (Intel Xeon).", "Together these used 64 vCPU-minutes."]}}